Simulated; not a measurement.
{"formula": "YTaO4", "space_group": "C2/c", "property": "shifts of the vibrations at Γ with pressure", "method": {"name": "harmonic modes at Γ, from force constants by perturbation theory in r²SCAN, in cells with 2% less and more volume, with the shape and atoms relaxed", "program": "The DFT code, with our own scripts for the modes and their slopes", "known_error": "In our tests on 14 insulators without moments, half of 62 measured slopes, all under 10 cm⁻¹ per GPa, were met within 0.4, and nine in ten within 1.1."}, "notes": ["A Grüneisen parameter is −d ln ν/d ln V, and a slope is that times the frequency over the bulk modulus, both at zero pressure and 0 K.", "In our tests, two codes' Grüneisen parameters differed by up to 0.15 for lines above 170 cm⁻¹, and mostly by up to 0.4 for those from 90 to 150, and none under 90 was compared. For a line near 90 cm⁻¹ that pressure softens fast, they were −5.9 and −4.4.", "Polar modes are taken at their transverse frequencies.", "The cell's angles change too, so the axes' changes needn't add up to the volume's.", "The values leave out spin–orbit coupling.", "The remaining notes are on the crystal's structure and ground state.", "In a wide-gap oxide of Ti, V, Nb, Ta, Mo or W, the gap in r²SCAN is typically 0 to 15% below the measured edge of absorption, by our tests."], "structure": {"cell": {"a": 6.99, "b": 10.966, "c": 5.06, "beta": 130.65}, "sites": [["Y", "4e", 0, 0.1314, 0.25], ["Ta", "4e", 0, 0.6018, 0.25], ["O", "8f", 0.1575, 0.2903, 0.6607], ["O", "8f", 0.2426, 0.4686, 0.2118]], "relaxed_in": "r²SCAN", "starting_structure": "a calculated one from the Materials Project"}, "values": {"highest_mode_slope_cm-1_per_GPa": 2.9, "highest_mode_gruneisen_parameter": 0.56, "least_gruneisen_parameter_of_modes_from_50_cm-1": -0.45, "modes": [{"frequency_cm-1": 115, "symmetry": "Ag", "allowed_in": "Raman", "gruneisen_parameter": 2.0, "slope_cm-1_per_GPa": 1.4, "kinetic_energy_and_motion": "Ta 71%, Y 16%; shifts TaO₄ groups"}, {"frequency_cm-1": 122, "symmetry": "Bg", "allowed_in": "Raman", "gruneisen_parameter": 2.4, "slope_cm-1_per_GPa": 1.8, "kinetic_energy_and_motion": "Ta 70%, Y 25%; shifts TaO₄ groups"}, {"frequency_cm-1": 156, "symmetry": "Bg", "allowed_in": "Raman", "gruneisen_parameter": 1.4, "slope_cm-1_per_GPa": 1.3, "kinetic_energy_and_motion": "Y 50%, Ta 45%"}, {"frequency_cm-1": 159, "symmetry": "Au", "allowed_in": "infrared", "gruneisen_parameter": 2.2, "slope_cm-1_per_GPa": 2.2, "kinetic_energy_and_motion": "Y 61%, Ta 33%"}, {"frequency_cm-1": 162, "symmetry": "Bu", "allowed_in": "infrared", "gruneisen_parameter": 3.3, "slope_cm-1_per_GPa": 3.3, "kinetic_energy_and_motion": "O 79%, Ta 20%; bends TaO₄ groups"}, {"frequency_cm-1": 177, "symmetry": "Bu", "allowed_in": "infrared", "gruneisen_parameter": -0.45, "slope_cm-1_per_GPa": -0.5, "kinetic_energy_and_motion": "O 84%"}, {"frequency_cm-1": 196, "symmetry": "Bg", "allowed_in": "Raman", "gruneisen_parameter": 1.27, "slope_cm-1_per_GPa": 1.6, "kinetic_energy_and_motion": "Y 55%, Ta 34%"}, {"frequency_cm-1": 202, "symmetry": "Bu", "allowed_in": "infrared", "gruneisen_parameter": 2.07, "slope_cm-1_per_GPa": 2.6, "kinetic_energy_and_motion": "Y 68%, Ta 16%, O 16%"}, {"frequency_cm-1": 214, "symmetry": "Bg", "allowed_in": "Raman", "gruneisen_parameter": 2.1, "slope_cm-1_per_GPa": 2.8, "kinetic_energy_and_motion": "Y 62%, Ta 28%"}, {"frequency_cm-1": 217, "symmetry": "Bu", "allowed_in": "infrared", "gruneisen_parameter": 1.56, "slope_cm-1_per_GPa": 2.1, "kinetic_energy_and_motion": "Y 60%, Ta 21%, O 18%"}, {"frequency_cm-1": 220, "symmetry": "Ag", "allowed_in": "Raman", "gruneisen_parameter": 1.88, "slope_cm-1_per_GPa": 2.6, "kinetic_energy_and_motion": "Y 74%, O 15%"}, {"frequency_cm-1": 236, "symmetry": "Ag", "allowed_in": "Raman", "gruneisen_parameter": 2.25, "slope_cm-1_per_GPa": 3.3, "kinetic_energy_and_motion": "O 92%; turns TaO₄ groups"}, {"frequency_cm-1": 261, "symmetry": "Au", "allowed_in": "infrared", "gruneisen_parameter": 0.05, "slope_cm-1_per_GPa": 0.1, "kinetic_energy_and_motion": "O 88%; bends TaO₄ groups"}, {"frequency_cm-1": 288, "symmetry": "Au", "allowed_in": "infrared", "gruneisen_parameter": 1.72, "slope_cm-1_per_GPa": 3.1, "kinetic_energy_and_motion": "O 98%; turns TaO₄ groups"}, {"frequency_cm-1": 323, "symmetry": "Ag", "allowed_in": "Raman", "gruneisen_parameter": 1.04, "slope_cm-1_per_GPa": 2.1, "kinetic_energy_and_motion": "O 91%; bends TaO₄ groups"}, {"frequency_cm-1": 330, "symmetry": "Bg", "allowed_in": "Raman", "gruneisen_parameter": 1.37, "slope_cm-1_per_GPa": 2.8, "kinetic_energy_and_motion": "O 93%; turns TaO₄ groups"}, {"frequency_cm-1": 343, "symmetry": "Bu", "allowed_in": "infrared", "gruneisen_parameter": 1.81, "slope_cm-1_per_GPa": 3.9, "kinetic_energy_and_motion": "O 91%; turns TaO₄ groups"}, {"frequency_cm-1": 345, "symmetry": "Ag", "allowed_in": "Raman", "gruneisen_parameter": 0.92, "slope_cm-1_per_GPa": 2.0, "kinetic_energy_and_motion": "O 97%; bends TaO₄ groups"}, {"frequency_cm-1": 373, "symmetry": "Bg", "allowed_in": "Raman", "gruneisen_parameter": 1.88, "slope_cm-1_per_GPa": 4.3, "kinetic_energy_and_motion": "O 89%; turns TaO₄ groups"}, {"frequency_cm-1": 393, "symmetry": "Bu", "allowed_in": "infrared", "gruneisen_parameter": 1.55, "slope_cm-1_per_GPa": 3.8, "kinetic_energy_and_motion": "O 96%; turns TaO₄ groups"}, {"frequency_cm-1": 422, "symmetry": "Bg", "allowed_in": "Raman", "gruneisen_parameter": 1.19, "slope_cm-1_per_GPa": 3.1, "kinetic_energy_and_motion": "O 99%; bends TaO₄ groups"}, {"frequency_cm-1": 438, "symmetry": "Au", "allowed_in": "infrared", "gruneisen_parameter": 1.01, "slope_cm-1_per_GPa": 2.7, "kinetic_energy_and_motion": "O 94%; bends TaO₄ groups"}, {"frequency_cm-1": 447, "symmetry": "Bg", "allowed_in": "Raman", "gruneisen_parameter": 1.45, "slope_cm-1_per_GPa": 4.0, "kinetic_energy_and_motion": "O 99%; bends TaO₄ groups"}, {"frequency_cm-1": 479, "symmetry": "Ag", "allowed_in": "Raman", "gruneisen_parameter": 1.25, "slope_cm-1_per_GPa": 3.7, "kinetic_energy_and_motion": "O 99%; bends TaO₄ groups"}, {"frequency_cm-1": 544, "symmetry": "Au", "allowed_in": "infrared", "gruneisen_parameter": 1.16, "slope_cm-1_per_GPa": 3.9, "kinetic_energy_and_motion": "O 99%; bends TaO₄ groups"}, {"frequency_cm-1": 547, "symmetry": "Bu", "allowed_in": "infrared", "gruneisen_parameter": 0.69, "slope_cm-1_per_GPa": 2.4, "kinetic_energy_and_motion": "O 86%; stretches Ta–O antisymmetrically"}, {"frequency_cm-1": 638, "symmetry": "Au", "allowed_in": "infrared", "gruneisen_parameter": 0.93, "slope_cm-1_per_GPa": 3.7, "kinetic_energy_and_motion": "O 96%; stretches Ta–O antisymmetrically"}, {"frequency_cm-1": 659, "symmetry": "Bu", "allowed_in": "infrared", "gruneisen_parameter": 0.8, "slope_cm-1_per_GPa": 3.3, "kinetic_energy_and_motion": "O 92%; stretches Ta–O antisymmetrically"}, {"frequency_cm-1": 663, "symmetry": "Bg", "allowed_in": "Raman", "gruneisen_parameter": 0.93, "slope_cm-1_per_GPa": 3.8, "kinetic_energy_and_motion": "O 96%; stretches Ta–O antisymmetrically"}, {"frequency_cm-1": 670, "symmetry": "Ag", "allowed_in": "Raman", "gruneisen_parameter": 0.64, "slope_cm-1_per_GPa": 2.6, "kinetic_energy_and_motion": "O 94%; stretches Ta–O antisymmetrically"}, {"frequency_cm-1": 704, "symmetry": "Bg", "allowed_in": "Raman", "gruneisen_parameter": 0.82, "slope_cm-1_per_GPa": 3.6, "kinetic_energy_and_motion": "O 93%; stretches Ta–O antisymmetrically"}, {"frequency_cm-1": 801, "symmetry": "Au", "allowed_in": "infrared", "gruneisen_parameter": 0.6, "slope_cm-1_per_GPa": 3.0, "kinetic_energy_and_motion": "O 100%; stretches Ta–O symmetrically"}, {"frequency_cm-1": 820, "symmetry": "Ag", "allowed_in": "Raman", "gruneisen_parameter": 0.56, "slope_cm-1_per_GPa": 2.9, "kinetic_energy_and_motion": "O 97%; stretches Ta–O"}], "bulk_modulus_GPa": 161, "percent_change_of_axes_for_1_percent_of_volume": {"a": 0.29, "b": 0.46, "c": 0.24}}, "measured": ["The measured highest Raman-active phonon that isn't an LO mode is 825 cm⁻¹, at room temperature, by Raman spectroscopy (Feng et al., Physical Review B, 2014).", "A measured frequency includes anharmonicity, which a harmonic one leaves out, and a mode that the measurement doesn't see can lie higher."], "ground_state": {"method": "r²SCAN", "program": "dft", "energy_above_hull_meV_per_atom": 0, "magnetic_order": "none"}, "notes_on_the_results": {"notes": ["A separate calculation of its harmonic spectrum, by frozen waves, found no imaginary mode at its own wavevectors."]}, "run_times": {"this_property": ["r²SCAN relaxation in a fixed cell, 9 runs (12 atoms, 288 k-points): from 12 s (3 steps) to 28 s (5 steps) on 16 vCPUs (AMD EPYC), summing to 2.5 min.", "r²SCAN DFPT Γ-point phonons with their ground state, 3 runs (12 atoms, 75 k-points): 18 to 21 s each on 16 vCPUs (AMD EPYC), summing to 58 s.", "Together these used 56 vCPU-minutes."]}}